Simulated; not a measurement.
{"formula": "LaCo2", "space_group": "R3m", "property": "relaxed structure and formation energy", "method": {"name": "r²SCAN", "program": "dft", "known_error": "On magnetic metals in our tests, it missed measured formation enthalpies by 0.08 eV per atom and volumes by 2% on average. Its competing phases and elements may have used any of our builds. Put on one zero, their energies agreed within 0.13 meV per atom in nine of ten, but about one magnetic run in fifty ended in another state."}, "notes": ["A learned potential took the relaxation's first steps, and DFT finished it. No distortion of lower symmetry was looked for, except any that an order of spins or orbitals brings, so the crystal may be unstable against one.", "The hull is built from a list of measured and predicted phases of these elements, in the same method. Most of those were relaxed by a learned potential and then loosely by DFT, which in a few left the potential's cell as it was.", "In our tests the cohesive energies of 22 transition metals missed by 0.4 eV per atom on average, and a compound carries its elements' errors in proportion.", "The states at the Fermi level are averaged over about 0.1 eV.", "A label such as La1 counts that element's sites, in the structure's order.", "The formation energy is relative to double hcp La and ferromagnetic fcc Co (lower in r²SCAN than its usual form).", "r²SCAN puts the magnetic metals Cr, Fe and Co too low in energy beside many of their compounds, so one that has been made can seem unstable, most of all where that element is among its competing phases. In our tests, the formation energies of CoSb, Co₂P, Zr₂Co, HfCo₂, FeGe, FeSi and Cr₃Si lay about 0.1 to 0.2 eV per atom above measured ones, but those of Pt's alloys with Cr or Fe (CrPt₃, FePt, FePt₃ and Fe₃Pt) lay about as far below.", "r²SCAN can give a metal moments that are too large, or that the real one lacks, and can choose the wrong order."], "caution": "Some of these results are doubtful; see the notes after them.", "values": {"formation_energy_eV_per_atom": 0.069, "energy_above_hull_meV_per_atom": 117, "cohesive_energy_eV_per_atom": 4.39, "band_gap_eV": 0.0, "states_at_fermi_level_per_eV_per_atom": 0.57, "unenhanced_sommerfeld_coefficient_mJ_per_K2_per_mol_of_atoms": 1.35, "density_g_per_cm3": 8.48, "volume_Å3_per_atom": 16.75, "magnetic_order": "antiferromagnetic", "kind_of_order_is_decided_in_this_method": true, "net_moment_μB_per_formula_unit": 0.0, "dimensions_of_bonding": 3, "is_polar": true, "nearest_neighbours_Å": {"Co–Co": 2.47, "La–Co": 2.93}, "neighbours": {"La1": "12 Co (3 at 2.96, 6 at 3.00 and 3 at 3.34 Å) and 4 La (3 at 3.15 and 1 at 3.39 Å)", "La2": "12 Co (3 at 2.93, 6 at 3.02 and 3 at 3.31 Å) and 4 La (3 at 3.15 and 1 at 3.39 Å)", "Co1": "6 Co (3 at 2.70 and 3 at 2.81 Å) and 6 La (3 at 2.93 and 3 at 2.96 Å) [icosahedron]", "Co2": "6 Co at 2.47 to 2.81 Å and 6 La at 3.00 to 3.34 Å [icosahedron]"}, "lowest_mixture_of_other_formulas": [{"formula": "LaCo3", "space_group": "R-3m", "share_of_atoms": 0.667, "formation_energy_eV_per_atom": -0.036, "structure_is_from": "Alexandria"}, {"formula": "LaCo", "space_group": "P6_3/mmc", "share_of_atoms": 0.333, "formation_energy_eV_per_atom": -0.07, "structure_is_from": "our own calculations"}], "energy_above_that_mixture_meV_per_atom": 117}, "structure": {"cell": {"a": 4.973, "c": 14.08}, "sites": [["La", "3a", 0, 0, 0], ["La", "3a", 0, 0, 0.2406], ["Co", "3a", 0, 0, 0.6144], ["Co", "9b", 0.1675, 0.8325, 0.4526]], "relaxed_in": "r²SCAN", "before_relaxation": {"source": "a calculated one from the Alexandria database", "space_group": "Fd-3m", "origin_choice": 2, "cell": {"a": 7.296}, "sites": [["La", "8a", 0.125, 0.125, 0.125], ["Co", "16d", 0.5, 0.5, 0.5]]}}, "notes_on_the_results": {"notes": ["The crystal's relaxation began in space group Fd-3m with 6 atoms in the primitive cell, and didn't keep that symmetry.", "Another structure of this formula, one from Alexandria in space group P6/mmm, lies 64 meV per atom below the crystal. That structure has a formation energy of 0.005 eV per atom and 19.7 Å³ per atom, and is listed with 3 atoms in its primitive cell. On its own mesh of k-points, that structure's gap is zero in r²SCAN.", "Against the structure on which the magnetic orders were first compared, the lowest one's relaxation strains the crystal by up to 10.3% and shifts atoms by up to 0.08 Å."]}, "run_times": {"relaxation_and_ground_state": ["The learned potential PET-OMat, first guess at the structure, which DFT may not use (6 atoms): 7 s on 4 vCPUs (AMD EPYC).", "r²SCAN single point, 12 runs: from 5 s (6 atoms, 7×7×7 k-mesh, light settings) to 49 s (12 atoms, 256 k-points, spin-polarised, light settings) on 4 vCPUs (Intel Xeon), summing to 4.1 min.", "r²SCAN single point, 2 runs (12 atoms, 512 k-points, spin-polarised): 19 to 20 s each on 16 vCPUs (Intel Xeon).", "r²SCAN relaxation (6 atoms, 432 k-points, spin-polarised, 6 steps): 16 s on 4 vCPUs (Intel Xeon).", "r²SCAN relaxation, 3 runs (12 atoms, spin-polarised): from 28 s (242 k-points, 5 steps) to 83 s (242 k-points, 7 steps) on 16 vCPUs (Intel Xeon), summing to 2.7 min.", "r²SCAN single point (6 atoms, 7×7×7 k-mesh, spin-polarised, light settings): 15 s on 4 vCPUs (Intel Xeon).", "r²SCAN single point (12 atoms, 256 k-points, spin-polarised, light settings): 3.0 min on 16 vCPUs (Intel Xeon).", "r²SCAN single point with band energies (12 atoms, 512 k-points, bands at 150 k-points, spin-polarised): 48 s on 16 vCPUs (Intel Xeon).", "Together these used 2.2 vCPU-hours."]}}